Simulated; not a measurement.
{"material": "amorphous C₇₂H₂₈ at 2.498 g/cm³", "nominal_atomic_percent": {"C": 72.0, "H": 28.0}, "how_its_cells_were_made": "Learned potentials (NEPs) cooled 6 melts of about 122 atoms (starting temperature 4000 K) at 8.8 to 35 K/ps, at the stated density. Of several coolings of each, the amorphous one of lowest energy was annealed by the learned potential PET-MAD. The amorphous ones were 5 from NEP89. VASP, in r²SCAN+rVV10 without spin, then relaxed each glass's atoms at 0 K. Springs hindered gas molecules from forming while it was hot. The density is an input. So fast a quench leaves far more dangling bonds than a real film has, and the composition may really crystallise or unmix.", "remarks": ["Some of these results are doubtful; see the notes after them."], "cell": "Number 3 of 5. One cell's values scatter about the glass's.", "atoms_in_the_cell": {"C": 87, "H": 34}, "structure": {"method": "A learned potential's quench, last relaxed in r²SCAN+rVV10 by our DFT code.", "cubic_cell_side_angstrom": 8.952, "positions_angstrom": {"C": [[2.96, 4.81, 0.69], [0.92, 2.08, 3.67], [5.21, 3.89, 4.18], [1.41, 4.34, 4.32], [2.97, 8.4, 6.71], [7.14, 8.58, 5.95], [3.93, 5.18, 8.51], [3.05, 8.3, 5.15], [5.26, 4.94, 0.23], [2.46, 6.0, 6.35], [4.8, 1.68, 3.16], [4.87, 3.15, 2.96], [0.17, 8.67, 3.76], [4.45, 8.65, 4.64], [4.22, 2.12, 5.49], [7.56, 1.48, 7.7], [7.37, 0.84, 1.99], [5.04, 5.66, 1.52], [1.86, 2.23, 6.56], [7.83, 7.98, 8.15], [8.75, 1.22, 3.96], [7.08, 6.15, 6.45], [2.67, 2.37, 5.32], [7.5, 1.68, 3.19], [3.55, 3.7, 2.39], [4.44, 1.18, 0.67], [7.39, 7.25, 2.35], [3.82, 2.76, 7.77], [3.13, 6.98, 7.14], [7.35, 1.08, 6.21], [0.71, 4.72, 8.64], [1.58, 5.41, 0.69], [5.14, 7.1, 1.23], [7.73, 5.17, 7.34], [7.38, 5.8, 2.31], [2.85, 4.7, 6.27], [0.47, 2.04, 6.42], [7.27, 7.61, 6.86], [1.61, 8.63, 7.34], [4.46, 1.7, 6.91], [4.26, 2.66, 0.27], [2.13, 1.49, 4.16], [4.38, 7.64, 0.16], [6.18, 0.24, 1.78], [3.81, 6.65, 8.25], [4.68, 1.14, 4.42], [5.57, 3.49, 0.59], [3.08, 6.18, 3.0], [1.8, 2.59, 0.16], [7.82, 7.92, 3.69], [4.32, 0.08, 8.76], [6.06, 3.6, 2.09], [3.03, 3.31, 0.96], [6.84, 8.15, 4.59], [3.65, 5.2, 1.99], [7.37, 3.06, 2.68], [8.46, 0.61, 1.01], [8.58, 6.94, 8.74], [5.65, 5.21, 3.86], [1.45, 8.16, 3.11], [5.21, 4.34, 6.51], [1.2, 6.37, 5.67], [0.7, 3.4, 3.48], [8.6, 1.49, 5.5], [6.08, 5.13, 2.44], [8.53, 5.61, 8.33], [1.95, 8.91, 4.34], [0.88, 5.78, 1.95], [7.96, 0.33, 8.57], [0.98, 5.77, 4.32], [5.44, 7.71, 4.48], [3.91, 4.27, 7.26], [8.08, 3.87, 6.72], [4.95, 0.95, 1.96], [2.33, 3.86, 5.23], [8.61, 2.64, 7.56], [2.4, 2.47, 7.77], [8.48, 3.82, 2.75], [4.99, 3.41, 5.38], [0.41, 3.24, 8.84], [1.58, 6.51, 3.07], [5.42, 6.23, 4.71], [6.18, 7.8, 1.73], [5.6, 5.8, 6.14], [4.15, 0.26, 7.29], [8.54, 5.15, 2.23], [2.14, 8.66, 1.89]], "H": [[3.33, 5.76, 3.96], [7.6, 6.04, 5.49], [6.51, 1.61, 5.76], [3.66, 7.09, 2.93], [8.68, 3.15, 0.73], [7.35, 3.52, 5.99], [6.68, 1.43, 3.83], [5.05, 6.45, 6.78], [5.51, 1.79, 7.08], [0.99, 7.42, 5.63], [8.2, 7.5, 1.68], [3.21, 8.51, 2.04], [8.85, 5.79, 4.18], [6.63, 1.85, 8.13], [1.81, 6.38, 0.2], [1.3, 4.73, 7.72], [3.03, 7.24, 4.93], [1.67, 1.59, 0.55], [0.87, 0.04, 6.64], [6.09, 5.39, 8.65], [0.43, 5.96, 6.32], [2.86, 1.59, 3.36], [0.09, 1.51, 1.06], [1.21, 7.69, 7.7], [2.81, 3.6, 3.15], [0.19, 8.78, 1.31], [8.93, 4.12, 6.08], [1.89, 8.19, 0.94], [1.66, 0.33, 8.2], [6.39, 3.15, 8.93], [5.97, 3.96, 7.19], [2.02, 0.77, 1.8], [5.01, 8.68, 6.88], [0.41, 7.24, 0.44]]}}, "density": {"method": "It's an input.", "g_per_cm3": 2.5}, "pressure": {"method": "The static pressure at that density, in r²SCAN+rVV10 by our DFT code.", "known_error": "It was within 1.5 GPa of VASP's in 19 films. It depends on the quench, and isn't a prediction of a deposited film's stress.", "caution": "Some of these results are doubtful; see the notes after them.", "gpa": 14.3, "notes_on_the_results": {"caution": ["At this density the quenched network is strongly compressed, so the values below aren't those of a film that is free of stress."]}}, "thermal_conductivity": {"method": "Calculated by the harmonic theory of Allen and Feldman, in r²SCAN+rVV10 without spin, by our plane-wave PAW DFT code. That relaxed the cell's atoms again at its volume, to 0.003 eV/Å, and found its force constants by perturbation theory, at 500 eV and the k-point (¼, ¼, ¼). They were interpolated to 4×4×4 wavevectors. The long-ranged forces of the Born charges are left out in this cell, where the filled and empty levels at that k-point, which may be a defect's, lie within 0.5 eV, and the levels there are smeared by 0.05 eV. A mode's diffusivity sums its couplings to the others by the heat flux, and we gave that sum's delta function a Gaussian's standard deviation of 2.9 meV, which is four spacings of the lower half of the modes. The modes have Bose–Einstein statistics, and the structure is frozen at every temperature. Anharmonicity, the long free paths of sound waves, any electrons' heat and a film's interfaces are left out.", "known_error": "It failed its check, and can read far too low. For 17 films of silicon nitride, silicon and carbon at room temperature, it gave a median 0.7 of the measured value, and 0.4 to 1.0 for eight in ten. It told them apart no better than one constant does. Hydrogenated silicon came out at a third of the measured value, and a bulk diamond-like carbon at under a tenth. Three carbon films read 0.8 to 1.5 at room temperature, and 0.4 to 0.9 at 100 K.", "cautions": ["Some of these results are doubtful; see the notes after them."], "at_300_k_w_per_m_k": 1.76, "along_x_y_and_z_at_300_k_w_per_m_k": [1.41, 2.26, 1.61], "by_temperature_w_per_m_k": {"100 K": 0.443, "150 K": 0.81, "200 K": 1.17, "250 K": 1.49, "300 K": 1.76, "400 K": 2.17, "500 K": 2.46, "600 K": 2.65}, "notes_on_the_results": {"cautions": ["In this cell, halving or doubling the Gaussian changes the value at 100 K by 29%."]}}, "notes_on_the_results": {"remarks": ["1 of the 6 melts ended with crystallites or stacked layers, and is left out."]}, "run_times": ["r²SCAN+rVV10 relaxation, perturbation theory and Allen–Feldman sums in our DFT code (121 atoms): 373 s on 16 vCPUs (AMD EPYC)."]}